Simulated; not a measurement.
{"formula": "Sr4PtO6", "space_group": "R-3c", "property": "lattice thermal conductivity", "of": {"temperature_K": 300}, "method": {"name": "the phonons' Boltzmann equation with three-phonon, four-phonon and isotope scattering, and wave-like tunnelling between branches, on forces from r²SCAN", "program": "The DFT code, phono3py 4.13 and FourPhonon 1.3, with our own scripts for the force constants", "known_error": "In our test of r²SCAN near 300 K on 44 crystals that are bonded in three dimensions, it lay typically 13% above single crystals' measured values and 50% above polycrystals', and one in ten was off by a factor of 2."}, "notes": ["The conductivity is a mean over directions, for the perfect lattice as it is at 0 K, whether or not that survives to this temperature.", "The force constants were fitted to the forces in 64 randomly displaced supercells, with Born charges found by perturbation theory with r²SCAN.", "The strongest bonds set the cubic forces' share, which says little of a loosely held atom.", "The carriers' medians are weighted by the heat that each mode carries, and that of the free path needn't be the product of the other two. These medians follow whichever modes still carry the heat, so more scattering can raise them.", "Branches are counted from the lowest at each wavevector.", "The phonons' mesh has 375 wavevectors, and a listed mode's share of the heat is that of all its equivalent wavevectors together. The modes nearest Γ also stand for the longer waves that the mesh misses, so their shares, and those of the lowest frequencies, depend on the mesh.", "Tunnelling between branches is in the conductivity, and is left out of the shares of the heat and of the medians.", "The grains' walls are taken to scatter every phonon. The values by axis within one grain have the bulk crystal's tunnelling.", "An element's sites are numbered in the order in which the structure lists them.", "Wavevectors q are in the reciprocal axes of the conventional cell.", "The values leave out spin–orbit coupling.", "The remaining notes are on the crystal's structure and ground state.", "In our tests on compounds of Rh, Ir, Pd, Pt or Au with oxygen or a halogen, the gap in r²SCAN was typically 30 to 50% narrower than HSE06's, which may itself be too wide."], "structure": {"cell": {"a": 9.749, "c": 11.913}, "sites": [["Sr", "6a", 0, 0, 0.25], ["Sr", "18e", 0.368, 0, 0.25], ["Pt", "6b", 0, 0, 0], ["O", "36f", 0.0272, 0.1852, 0.4]], "relaxed_in": "r²SCAN", "starting_structure": "a measured one from the Crystallography Open Database"}, "values": {"conductivity_W_per_m_K": 3.7, "conductivity_by_axis_W_per_m_K": {"a": 3.4, "b": 3.4, "c": 4.2}, "isotopically_pure_conductivity_W_per_m_K": 3.7, "conductivity_in_100_nm_grains_W_per_m_K": 2.8, "conductivity_by_axis_within_one_100_nm_grain_W_per_m_K": {"a": 2.6, "b": 2.6, "c": 3.1}, "frequency_below_which_heat_is_carried_in_100_nm_grains_cm-1": {"50%": 74, "90%": 181}, "percent_of_heat_by_the_lowest_three_branches_in_100_nm_grains": 58, "lattice_thermal_diffusivity_mm2_per_s": 1.6, "isochoric_heat_capacity_MJ_per_m3_K": 2.35, "heat_carriers": {"median_free_path_nm": 22, "median_speed_km_per_s": 2.6, "median_lifetime_ps": 7.1, "percent_of_heat_capacity_that_carries_half_the_heat": 1.1}, "frequency_below_which_heat_is_carried_cm-1": {"50%": 62, "90%": 162}, "percent_of_heat_by_frequency_cm-1": {"0 to 50": 39, "50 to 100": 38, "100 to 150": 11, "150 to 200": 5, "200 to 250": 1, "250 to 300": 1, "over 300": 5}, "percent_of_heat_by_branch": {"1": 20, "2": 22, "3": 25, "4": 4, "5": 5, "6": 1, "7 to 66": 23}, "modes_that_carry_the_most_heat": [{"branch": 3, "at": "q = (1/5, 0, 0)", "equivalent_wavevectors": 6, "frequency_cm-1": 39, "speed_km_per_s": 4.9, "lifetime_ps": 20, "percent_of_heat": 5.9}, {"branch": 3, "at": "q = (0, 0, 1/5)", "equivalent_wavevectors": 2, "frequency_cm-1": 32, "speed_km_per_s": 5.7, "lifetime_ps": 42, "percent_of_heat": 3.7}, {"branch": 1, "at": "q = (1/5, 0, 0)", "equivalent_wavevectors": 6, "frequency_cm-1": 21, "speed_km_per_s": 2.7, "lifetime_ps": 39, "percent_of_heat": 3.4}, {"branch": 3, "at": "q = (1/5, 0, 1/5)", "equivalent_wavevectors": 6, "frequency_cm-1": 51, "speed_km_per_s": 5.0, "lifetime_ps": 12, "percent_of_heat": 2.8}, {"branch": 3, "at": "q = (0, 1/5, 1/5)", "equivalent_wavevectors": 6, "frequency_cm-1": 49, "speed_km_per_s": 4.9, "lifetime_ps": 12, "percent_of_heat": 2.7}, {"branch": 2, "at": "q = (0, 1/5, 1/5)", "equivalent_wavevectors": 6, "frequency_cm-1": 29, "speed_km_per_s": 3.0, "lifetime_ps": 28, "percent_of_heat": 2.5}, {"branch": 2, "at": "q = (1/5, 0, 0)", "equivalent_wavevectors": 6, "frequency_cm-1": 23, "speed_km_per_s": 2.9, "lifetime_ps": 22, "percent_of_heat": 2.4}, {"branch": 2, "at": "q = (1/5, 0, 1/5)", "equivalent_wavevectors": 6, "frequency_cm-1": 29, "speed_km_per_s": 2.9, "lifetime_ps": 27, "percent_of_heat": 2.2}], "heat_capacity_weighted_anharmonic_linewidth_percent_of_frequency": 1.9, "cubic_forces_at_classical_thermal_displacements_percent_of_harmonic": 17, "four_phonon_percent_of_heat_carrying_phonons_scattering": 5, "tunnelling_percent_of_conductivity": 9}, "ground_state": {"method": "r²SCAN", "program": "dft", "energy_above_hull_meV_per_atom": 0, "magnetic_order": "none"}, "notes_on_the_results": {"notes": ["The conductivity would be 5% higher without four-phonon scattering, and unchanged in the relaxation-time approximation.", "Our own correction for the longest sound waves, which phono3py's mesh samples poorly, gives 12% of the conductivity.", "Tunnelling isn't calculated again for the mean values without four-phonon scattering, with one isotope of each element and in grains, but is held at 0.34 W/(m K).", "By the fitted force constants, the lowest optical mode at Γ is 82 cm⁻¹, moving the atoms mostly perpendicular to c, with 87% of its kinetic energy on Sr (61% on Sr1 and 27% on Sr2) and 13% on O; and the lowest mode of the waves that double the cell, at q = (1/2, 0, 1/2), is 59 cm⁻¹, moving the atoms mostly perpendicular to c, with 69% of its kinetic energy on Sr (46% on Sr2 and 23% on Sr1), 19% on Pt and 12% on O.", "A separate calculation of its harmonic spectrum, by frozen waves, found no imaginary mode at its own wavevectors."]}, "run_times": {"this_property": ["Drawing of randomly displaced supercells: 2 s on 4 vCPUs (Intel Xeon).", "r²SCAN single point, 66 runs: from 8 s (66 atoms, 4 k-points) to 41 s (110 atoms, 2×2×2 k-mesh) on 16 vCPUs (AMD EPYC), summing to 19 min.", "r²SCAN single point, 2 runs (88 atoms, 2 k-points): 25 s each on 4 vCPUs (AMD EPYC).", "r²SCAN DFPT permittivity and Born charges with their ground state (22 atoms, 54 k-points, further k-points of its own for the field's response): 17 s on 16 vCPUs (AMD EPYC).", "phono3py and FourPhonon, phonon Boltzmann transport with three-phonon scattering and randomly sampled four-phonon processes, after a fit of force constants to given forces (22 atoms, 375 three-phonon q-points): 6.0 min on 16 vCPUs (AMD EPYC).", "Together these used 6.9 vCPU-hours."]}}